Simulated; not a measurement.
{"formula": "Hf2Co3Si4", "space_group": "Cmce", "property": "optical response and colour of a metal", "method": {"name": "r²SCAN", "program": "dft", "known_error": "In our tests on 21 metals, its reflectance near 633 nm missed the measured one by 4 percentage points in the median, but by 19 to 28 in copper, TiN and AuAl₂, and in an earlier test by 38 in VN."}, "notes": ["The spectrum is that of independent particles, without local fields or spin–orbit coupling. The free electrons' damping isn't calculated, but taken as 0.1 eV. The transitions between bands are smeared by 0.1 eV, and their lifetimes, which would smooth peaks and dips, are left out.", "A reflectance is a flat surface's at normal incidence, and the colour is that of its mirror reflection in daylight. They and ε are means over polarisations. The film is free-standing and has that mean ε, and the sunlight is AM1.5G. The sphere is far smaller than the wavelength, and a value for a range is a mean over photon energy.", "The lowest plasmon is taken as the first energy at which ε₁ rises through zero with an ε₂ under 2, or under 5 if that zero is sharp. The strongest peak of energy loss can lie far higher. Over 8 eV ε₁ often grazes zero, so the plasmon can be many eV wide, and another zero could have counted. Its energy hasn't been tested against measurement.", "The remaining notes are on the crystal's structure and ground state.", "r²SCAN puts the magnetic metals Cr, Fe and Co too low in energy beside many of their compounds, so one that has been made can seem unstable, most of all where that element is among its competing phases."], "values": {"unscreened_plasma_energy_of_free_electrons_eV": 2.96, "least_unscreened_plasma_energy_over_polarisations_eV": 2.38, "polarisation_of_plasmon_and_onset": "along c", "lowest_plasmon_eV": 20.5, "interband_onset_eV": null, "reflectance_percent": {"450 nm": 44, "550 nm": 44, "633 nm": 47, "650 nm": 48}, "permittivity_at_633_nm": {"ε1": 2.6, "ε2": 16}, "interband_ε2": {"0.5 eV": 53, "0.75 eV": 34, "1 eV": 31, "1.25 eV": 29, "1.5 eV": 22, "2 eV": 15, "3 eV": 13, "5 eV": 12}, "colour_CIELAB": {"L*": 72, "a*": 1, "b*": 1, "C*": 1}, "sunlight_absorbed_by_an_opaque_piece_percent": 48, "daylight_through_a_10_nm_film_percent": 30, "width_of_hyperbolic_range_eV": 0.0, "absorption_of_a_small_sphere_in_water_um2_per_um3": {"400 to 700 nm": 13, "700 to 1350 nm": 5.2}, "mean_interband_ε2_from_800_to_2500_nm": 32}, "structure": {"cell": {"a": 5.142, "b": 13.562, "c": 6.727}, "sites": [["Hf", "8f", 0, 0.1056, 0.4003], ["Co", "4a", 0, 0, 0], ["Co", "8e", 0.25, 0.2686, 0.25], ["Si", "8e", 0.25, 0.4374, 0.25], ["Si", "8f", 0, 0.1801, 0.0196]], "relaxed_in": "r²SCAN", "starting_structure": "a calculated one from the Alexandria database"}, "ground_state": {"method": "r²SCAN", "program": "dft", "energy_above_hull_meV_per_atom": 4, "magnetic_order": "none"}, "notes_on_the_results": {"notes": ["The free electrons' plasma energy is 2.96 eV (2.4 along a, 2.4 along b and 3.8 along c). The plasmon is given for light polarised along c, where the crystal conducts best. That polarisation's ε₁ first rises through zero at 1.94 eV, but with an ε₂ of 13 that is too damped to count as a plasmon. The lowest zero that is sharp, or has little loss, is the plasmon at 20.50 eV.", "For light polarised along c, the ε₂ of the transitions between bands is already over 1 at 0.3 eV, the lowest energy that is looked at, so no onset is given. A clear window, in which it stays under 1 just above the plasmon, is looked for only where the plasmon lies under 5 eV.", "At 633 nm, depending on the polarisation, it reflects 42% along a, 52% along b and 46% along c, a contrast of 10 points.", "The absorption of a small sphere of it in water has no strong, clear peak between 0.5 and 5 eV, but rises to 40 μm² per μm³ by 5 eV. The sphere's plasmon needs ε₁ near −3.5 and a small ε₂.", "From 0.60 eV to 1.94 eV, ε₁ is negative for one polarisation and positive for another, and that is the widest of several such stretches. But to count as hyperbolic it has to be larger in size than ε₂ in both, and no such range is 0.05 eV wide. Within that stretch it comes nearest at 1.16 eV, where ε is 9.6 + 22i along a, 19 + 38i along b and −16 + 32i along c."]}, "run_times": {"this_property": ["r²SCAN single point with independent-particle optics (18 atoms, 300 k-points, 245 bands, k·p interpolation between the k-points): 67 s on 16 vCPUs (AMD EPYC)."]}}